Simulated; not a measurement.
{"formula": "YMoFe", "space_group": "R-3m", "property": "orbital make-up of the electronic states", "method": {"name": "r²SCAN, with Löwdin's projections of the states", "program": "our DFT code", "known_error": "In our tests on 61 crystals, our DFT code and VASP agreed within 0.05 eV on a centre and 1 point on a share nine times in ten, but another choice of orbitals often changes a share by 10 to 60% of itself, and typically moves a centre by 0.1 eV, or by 0.3 for an early metal's d and 0.7 for a metal's p."}, "notes": ["Our DFT code projects the states on free atoms' orbitals, made orthogonal by Löwdin's method, and our own script averages over energy, so counts and shares are approximate.", "A shell's centre is the mean energy of the middle 80% of its filled states, over all its element's atoms, and its marks are the means around their 10% and 90% points. Its count includes its share of the bonds, so a formally empty shell has one too.", "Energies are from the Fermi level, and states are counted down to −12 eV, or −17 for Y 4d and Mo 4d. A shell may have gaps between its marks, so its centre is a mean and needn't be a level. Weight in a distant band can pull a mark far out, and the centre too.", "Densities of states are of both spins, and are converged to about 5%, except beside narrow peaks and in dips. Those at the Fermi level are averaged over about 0.1 eV, so beside a steep edge they take in its tail.", "The rest of the states lies in shells that aren't named, such as most elements' outer s, or in no orbital, as between the atoms. Most metals' empty p shells aren't projected on, so their neighbours' counts and shares take in part of that weight.", "The d shell of Y is wide enough to take in part of the neighbours' states, so its weight in the filled states and at the Fermi level can be too high.", "The remaining notes are on the crystal's structure and ground state.", "r²SCAN puts the magnetic metals Cr, Fe and Co too low in energy beside many of their compounds, so one that has been made can seem unstable, most of all where that element is among its competing phases.", "r²SCAN can give a metal moments that are too large, or that the real one lacks, and can choose the wrong order."], "structure": {"cell": {"a": 5.314, "c": 40.526}, "sites": [["Y", "6c", 0, 0, 0.2327], ["Y", "6c", 0, 0, 0.3191], ["Y", "6c", 0, 0, 0.4609], ["Mo", "18h", 0.1653, 0.8347, 0.6094], ["Fe", "3a", 0, 0, 0], ["Fe", "6c", 0, 0, 0.1165], ["Fe", "9d", 0.5, 0, 0.5]], "relaxed_in": "r²SCAN", "starting_structure": "a calculated one from the Alexandria database"}, "values": {"filled_shells": {"Y 4d": {"electrons_per_atom": 2.2, "centre_eV": -1.7, "lower_mark_eV": -3.7, "upper_mark_eV": -0.3}, "Mo 4d": {"electrons_per_atom": 5.4, "centre_eV": -1.89, "lower_mark_eV": -3.6, "upper_mark_eV": -0.5}, "Fe 3d": {"electrons_per_atom": 6.7, "centre_eV": -2.38, "lower_mark_eV": -3.8, "upper_mark_eV": -0.6}}, "states_at_the_fermi_level_per_eV_per_atom": 0.85, "mean_states_per_eV_per_atom_in_ranges_from_the_fermi_level": {"−1.5 to 0 eV": 1.28, "−0.3 to 0 eV": 0.97, "0 to 0.3 eV": 0.74, "0 to 1.5 eV": 0.81}, "shares_at_the_fermi_level_percent": {"Mo 4d": 33, "Y 4d": 28, "Fe 3d": 24, "the rest": 14}, "states_at_the_fermi_level_per_eV_per_atom_of_its_element": {"Y 4d": 0.73, "Mo 4d": 0.85, "Fe 3d": 0.62}}, "ground_state": {"method": "r²SCAN", "program": "our DFT code", "energy_above_hull_meV_per_atom": 111, "magnetic_order": "ferrimagnetic"}, "notes_on_the_results": {"notes": ["Within 1.5 eV of the Fermi level the density of states, per eV and atom and averaged over about 0.1 eV, is highest (1.77) at −0.70 eV. Within 1.5 eV of the Fermi level it is lowest (0.69) at +0.60 eV."]}, "run_times": {"this_property": ["Our DFT code, r²SCAN single point with density of states (18 atoms, 8×8×8 k-mesh, 14×14×14 k-mesh for the density of states, spin-polarised): 3.1 min on 16 vCPUs (AMD EPYC)."]}}